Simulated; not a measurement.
{"formula": "NdGaO3", "space_group": "Pnma", "property": "the electronic and static permittivities, Born charges and optical vibrations at Γ", "method": {"name": "the dielectric response, starting from the crystal as relaxed in HSE06", "program": "our DFT code", "run_in": "HSE06", "by_quantity": ["birefringence: HSE06, of the electrons alone, at long wavelengths; in size", "refractive index: HSE06, of the electrons alone, at long wavelengths"], "in_general": "Perturbation theory gives the electronic permittivity and, except in most magnets, the Born charges. Where it can't take the ground state's functional, another stands in. Harmonic vibrations give the ions' part. Against measurements, r²SCAN's electronic permittivity was typically 5% off (HSE06's 2%), at worst 31% high or 66% low, and the top frequency 3%. Across 120 crystals, r²SCAN's static permittivity was typically 4% off below 20, and 21% above. Our DFT code gives the electrons' response and force constants. A repeat uses VASP. Our own scripts take slopes where runs give only forces or Berry phases, impose symmetry and sum rules, find the modes, and apply Gonze and Lee's formulas.", "caveats": ["Our DFT code calculated the response to a field and the vibrations at Γ by perturbation theory in HSE06, for the relaxed crystal. The force constants come from a coarser k-mesh than usual, and are corrected by the change that r²SCAN shows between the two. The field's k-mesh was a little too coarse. So the response is corrected by two thirds of the change that r²SCAN shows from that mesh to a converged one, since HSE06's electronic permittivity changed by about that share in our tests.", "Our PAW files hold the 4f electrons of Nd in the core, as those of a trivalent ion, so its 4f moments and levels are left out unless a method treats that shell by name."]}, "values": {"electronic_permittivity": 4.23, "static_permittivity": 20.1, "refractive_index": 2.057, "birefringence": 0.031, "lowest_optical_vibration_at_Γ_in_cm⁻¹": 94, "highest_vibration_at_Γ_without_the_longitudinal_shift_in_cm⁻¹": 697, "highest_vibration_at_Γ_with_the_longitudinal_shift_in_cm⁻¹": 697}, "structure": {"cell": {"a": 5.533, "b": 7.712, "c": 5.415}, "sites": [["Nd", "4c", 0.0485, 0.25, 0.4881], ["Ga", "4a", 0, 0, 0], ["O", "4c", 0.48, 0.25, 0.5823], ["O", "8d", 0.2094, 0.5441, 0.7103]], "relaxed_in": "HSE06", "starting_structure": "a measured one from the Crystallography Open Database"}, "notes_on_the_results": {"notes": ["Our DFT code calculated the response to a field and the vibrations at Γ by perturbation theory in HSE06, for the relaxed crystal. The force constants come from a coarser k-mesh than usual, and are corrected by the change that r²SCAN shows between the two. The field's k-mesh was a little too coarse. So the response is corrected by two thirds of the change that r²SCAN shows from that mesh to a converged one, since HSE06's electronic permittivity changed by about that share in our tests. Uncorrected, its mean is 4.22.", "Electronic permittivity ε∞, with the ions held: 4.24 along a, 4.17 along b and 4.30 along c, with a mean of 4.23. Well below the gap and above the vibrations, the mean gives a refractive index of 2.057, and the birefringence is 0.031.", "Born charges in e, as means over directions: Nd +4.02, Ga +3.36, O1 −2.46 (principal values −2.68, −2.66 and −2.05), O2 −2.46 (principal values −2.76, −2.38 and −2.23).", "Static permittivity, with the ions free and the cell held: 19.9 along a, 19.7 along b and 20.7 along c, with a mean of 20.1. Of the 15.9 that the ions add to the mean, 2.53 comes from the vibration at 293 cm⁻¹ (kinetic energy 51% Ga and 43% O), 1.74 from that at 282 cm⁻¹ (59% O and 36% Ga) and 1.66 from that at 269 cm⁻¹ (64% Ga and 36% O). The lowest vibration that adds 0.1 or more is at 118 cm⁻¹ (76% Nd and 21% Ga), and adds 0.14. The polar vibrations' mean frequency, weighted by what each adds and taken over inverse squares, is 238 cm⁻¹.", "Optical vibrations at Γ, without the longitudinal shift, run from 94 to 697 cm⁻¹, and number 57. The lowest one's kinetic energy is 88% Nd, and the highest one's 100% O. With the field that a long polar wave brings, the polar vibrations reach 651 cm⁻¹ at most, so the highest frequency is still the 697 of one that isn't polar."]}, "run_times": {"this_calculation": ["Our DFT code, HSE06 DFPT Γ-point phonons with their ground state (20 atoms, 3×3×3 k-mesh): 41 min on 16 vCPUs (Intel Xeon).", "Our DFT code, r²SCAN DFPT Γ-point phonons with their ground state, 2 runs (20 atoms): 3.0 min (3×3×3 k-mesh) and 4.0 min (36 k-points) on 16 vCPUs (Intel Xeon).", "Our DFT code, HSE06 single point (20 atoms, 18 k-points): 81 s on 16 vCPUs (Intel Xeon).", "Our DFT code, HSE06 DFPT permittivity and Born charges with their ground state (20 atoms, 18 k-points): 8.4 min on 16 vCPUs (Intel Xeon).", "Our DFT code, r²SCAN DFPT permittivity and Born charges with their ground state, 2 runs (20 atoms): 81 s (18 k-points) and 2.0 min (36 k-points, 144-point k-mesh for the field's response in a reduced basis) on 16 vCPUs (Intel Xeon).", "Together these used 16 vCPU-hours."]}}